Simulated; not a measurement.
{"formula": "CaSO4·2H2O", "space_group": "C2/c", "property": "electronic permittivity and Born charges", "method": {"name": "HSE06 perturbation theory, with the ions held, on the structure from r²SCAN+rVV10", "program": "dft", "known_error": "In our tests of HSE06 on 19 crystals without moments, the electronic permittivity was typically 2% from the measured one, and at worst 35% too low, but no tested crystal was molecular or hydrogen-bonded."}, "notes": ["The indices and the reflectance, at normal incidence, hold well below the gap and above the vibrations, and the polarisability is by Clausius and Mossotti's relation. A single permittivity is a mean over directions, and the single index and the reflectance follow from the mean electronic permittivity. The principal indices are listed lowest first, and the birefringence is their spread.", "Tensors have x along a and y in the plane of a and b, and a Born tensor is that of the atom at its site's listed position, with a row for each direction of the field. An element's sites are numbered in the structure's order.", "The remaining notes are on the crystal's structure and ground state.", "The gap in r²SCAN+rVV10 is typically 20 to 30% too narrow, by our tests."], "caution": "Some of these results are doubtful; see the notes after them.", "structure": {"cell": {"a": 5.602, "b": 15.268, "c": 6.236, "beta": 116.23}, "sites": [["Ca", "4e", 0, 0.174, 0.25], ["H", "8f", -0.0216, 0.4248, 0.0391], ["H", "8f", 0.2455, 0.4975, 0.5171], ["S", "4e", 0, 0.8303, 0.25], ["O", "8f", 0.1502, 0.2259, 0.6576], ["O", "8f", 0.1842, 0.1157, 0.9531], ["O", "8f", 0.2112, 0.4352, 0.521]], "relaxed_in": "r²SCAN+rVV10", "starting_structure": "a calculated one from the Materials Project"}, "values": {"electronic_permittivity": 2.35, "refractive_index": 1.53, "principal_refractive_indices": [1.522, 1.537, 1.537], "birefringence": 0.015, "reflectance_below_the_gap": 0.044, "electronic_polarisability_Å3_per_formula_unit": 8.85, "electronic_permittivity_tensor": [[2.36, 0, -0.01], [0, 2.36, 0], [-0.01, 0, 2.32]], "born_charges_e": [{"site": "Ca", "mean": 2.43, "tensor": [[2.39, 0, -0.11], [0, 2.27, 0], [-0.24, 0, 2.63]]}, {"site": "H1", "mean": 0.54, "tensor": [[0.78, -0.18, 0.05], [-0.22, 0.41, -0.05], [0.14, -0.08, 0.43]]}, {"site": "H2", "mean": 0.59, "tensor": [[0.38, 0.21, -0.01], [0.18, 0.99, 0.12], [-0.01, 0.19, 0.38]]}, {"site": "S", "mean": 3.53, "tensor": [[3.54, 0, -0.05], [0, 3.36, 0], [-0.21, 0, 3.68]]}, {"site": "O1", "mean": -1.56, "tensor": [[-1.84, -0.71, 0.34], [-0.71, -1.46, 0.15], [0.37, 0.14, -1.38]]}, {"site": "O2", "mean": -1.5, "tensor": [[-1.29, 0.39, -0.22], [0.37, -1.56, 0.52], [-0.2, 0.51, -1.65]]}, {"site": "O3", "mean": -1.05, "tensor": [[-1.01, -0.05, -0.07], [-0.08, -1.21, 0.04], [-0.08, -0.03, -0.94]]}]}, "measured": ["Measured: refractive index 1.53 (gypsum, at 589 nm).", "Measured: refractive index 1.52 (gypsum, at 589 nm).", "Measured: size of the birefringence 0.01 (gypsum, single crystal, average value for the natural mineral).", "Measured: size of the birefringence 0.009 (gypsum, at 589 nm, gamma minus alpha).", "Measured: size of the birefringence 0.01 (gypsum, at 589 nm)."], "ground_state": {"method": "r²SCAN+rVV10", "program": "dft", "energy_above_hull_meV_per_atom": 19, "magnetic_order": "none"}, "notes_on_the_results": {"notes": ["Light that passes straight through the layers has indices of 1.522 and 1.537, which differ by 0.014.", "The structure's stability wasn't tested in HSE06. In r²SCAN+rVV10 a vibration at Γ is imaginary, at 92i cm⁻¹.", "The remaining notes are on the crystal's structure and ground state.", "Another structure of this formula, a measured one (COD 2300258) in space group C2/c too but with its atoms arranged differently, lies 17 meV per atom below the crystal."]}, "run_times": {"this_property": ["HSE06 single point (24 atoms, 12 k-points): 16 s on 16 vCPUs (Intel Xeon).", "HSE06 DFPT permittivity and Born charges with their ground state (24 atoms, 12 k-points, further k-points of its own for the field's response): 66 s on 16 vCPUs (Intel Xeon).", "Together these used 22 vCPU-minutes."]}}